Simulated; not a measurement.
{"formula": "Pb6LaO7Cl", "space_group": "C2/m", "property": "dielectric response", "method": {"name": "r²SCAN perturbation theory for the field, and r²SCAN+rVV10 finite displacements for the vibrations, at 0 K", "program": "dft", "known_error": "In our tests of r²SCAN on salts of Pb or Bi, without spin–orbit coupling, the static permittivity was typically 17% from the measured one and up to 68% (12 crystals), and no electronic permittivity under 10 was compared with a measurement."}, "notes": ["The indices and the reflectance, at normal incidence, hold well below the gap and above the vibrations, and the polarisability is by Clausius and Mossotti's relation. A single permittivity is a mean over directions, and the single index and the reflectance follow from the mean electronic permittivity. The principal indices are listed lowest first, and the birefringence is their spread.", "Tensors have x along a and y in the plane of a and b, and a Born tensor is that of the atom at its site's listed position, with a row for each direction of the field. An element's sites are numbered in the structure's order.", "The listed frequencies are harmonic, at Γ and transverse, with each degenerate set given once. Stability away from Γ wasn't calculated.", "The remaining notes are on the crystal's structure and ground state.", "The gap in r²SCAN+rVV10 is typically 20 to 30% too narrow, by our tests."], "caution": "Some of these results are doubtful; see the notes after them.", "values": {"static_permittivity": 18.7, "electronic_permittivity": 5.36, "ionic_permittivity": 13.3, "refractive_index": 2.31, "principal_refractive_indices": [2.28, 2.295, 2.368], "birefringence": 0.088, "reflectance_below_the_gap": 0.157, "electronic_polarisability_Å3_per_formula_unit": 43.4, "static_permittivity_tensor": [[21.6, 0, -1.1], [0, 22.7, 0], [-1.1, 0, 11.8]], "electronic_permittivity_tensor": [[5.22, 0, -0.03], [0, 5.61, 0], [-0.03, 0, 5.25]], "born_charges_e": [{"site": "Pb1", "mean": 3.14, "tensor": [[3.03, 0, -0.01], [0, 3.97, 0], [0.29, 0, 2.41]]}, {"site": "Pb2", "mean": 2.78, "tensor": [[2.38, 0, 0.05], [0, 3.35, 0], [-0.33, 0, 2.6]]}, {"site": "Pb3", "mean": 3.03, "tensor": [[2.93, 0, 0.21], [0, 3.48, 0], [-0.15, 0, 2.67]]}, {"site": "Pb4", "mean": 2.97, "tensor": [[2.79, 0, -0.18], [0, 3.45, 0], [0.24, 0, 2.68]]}, {"site": "Pb5", "mean": 2.5, "tensor": [[2.35, 0.01, -0.07], [-0.03, 2.29, 0.34], [-0.01, 0.23, 2.85]]}, {"site": "La", "mean": 4.1, "tensor": [[4.04, -0.07, 0.02], [-0.04, 4.12, -0.25], [0.01, -0.12, 4.15]]}, {"site": "O1", "mean": -2.66, "tensor": [[-2.18, 0, -0.18], [0, -2.11, 0], [-0.25, 0, -3.7]]}, {"site": "O2", "mean": -2.69, "tensor": [[-2.31, 0, -0.04], [0, -2.14, 0], [0.05, 0, -3.61]]}, {"site": "O3", "mean": -2.96, "tensor": [[-2.98, 0, 0], [0, -4.25, 0], [0.02, 0, -1.66]]}, {"site": "O4", "mean": -2.7, "tensor": [[-2.59, -0.42, 0.8], [-0.51, -3.03, 0.48], [0.52, 0.34, -2.48]]}, {"site": "O5", "mean": -2.66, "tensor": [[-2.62, 0.56, -0.74], [0.68, -3.11, 0.47], [-0.5, 0.33, -2.25]]}, {"site": "Cl", "mean": -1.99, "tensor": [[-1.99, 0, 0.14], [0, -2.2, 0], [0.12, 0, -1.8]]}], "infrared_active_frequencies_cm-1": [44, 46, 54, 58, 64, 67, 69, 72, 83, 83, 87, 91, 95, 99, 99, 103, 109, 110, 118, 130, 137, 147, 148, 163, 175, 209, 211, 236, 239, 244, 288, 288, 320, 324, 329, 334, 374, 390, 427, 440, 445, 485, 522, 544, 555], "permittivity_that_each_adds": [0.02, 2.08, 0.0, 0.0, 0.04, 0.25, 0.15, 0.76, 0.11, 0.08, 0.06, 0.0, 1.43, 0.35, 0.19, 0.01, 0.21, 1.43, 0.17, 0.0, 0.01, 0.4, 0.04, 0.0, 0.01, 0.15, 0.03, 0.02, 2.02, 0.07, 0.36, 0.84, 0.32, 0.11, 0.01, 0.14, 0.02, 0.07, 0.36, 0.01, 0.43, 0.45, 0.06, 0.0, 0.0], "other_optical_frequencies_cm-1": [18, 43, 46, 48, 58, 62, 68, 71, 75, 82, 91, 93, 98, 105, 107, 107, 109, 114, 115, 119, 135, 182, 208, 244, 253, 258, 271, 282, 316, 327, 337, 341, 364, 408, 432, 451, 460, 463, 488, 527, 542, 545], "highest_polar_longitudinal_frequency_cm-1": 564}, "structure": {"cell": {"a": 18.389, "b": 8.098, "c": 9.378, "beta": 118.43}, "sites": [["Pb", "4i", 0.0487, 0, 0.8219], ["Pb", "4i", 0.2013, 0, 0.2811], ["Pb", "4i", 0.3443, 0, 0.78], ["Pb", "4i", 0.4426, 0, 0.2402], ["Pb", "8j", 0.1275, 0.236, 0.5466], ["La", "4e", 0.25, 0.25, 0], ["O", "4i", 0.1774, 0, 0.0314], ["O", "4i", 0.3326, 0, 0.0062], ["O", "4i", 0.3479, 0, 0.3746], ["O", "8j", 0.1048, 0.2206, 0.7538], ["O", "8j", 0.2427, 0.2821, 0.27], ["Cl", "4g", 0, 0.274, 0]], "relaxed_in": "r²SCAN+rVV10", "starting_structure": "a measured one from the Crystallography Open Database"}, "ground_state": {"method": "r²SCAN+rVV10", "program": "dft", "energy_above_hull_meV_per_atom": 3, "magnetic_order": "none"}, "notes_on_the_results": {"notes": ["Light that passes straight through the layers has indices of 2.284 and 2.368, which differ by 0.084.", "For a field straight across the layers the static permittivity is 11.8. Of the 13.3 that the ions add to the mean permittivity, 2.08 comes from the vibration at 46 cm⁻¹ (kinetic energy 85% Pb), 2.02 from that at 239 cm⁻¹ (92% O) and 1.43 from that at 110 cm⁻¹ (83% Cl and 13% La). The polar vibrations' mean frequency, weighted by what each adds and taken over inverse squares, is 88 cm⁻¹.", "The lowest optical vibration's kinetic energy is 95% Pb, and the highest one's 96% O.", "The lowest frequency is too near zero to tell whether the crystal would distort, since for such a vibration a real one under 20 cm⁻¹ can't be told from an imaginary one.", "The structure's symmetry forbids piezoelectricity."]}, "run_times": {"this_property": ["r²SCAN+rVV10 finite-difference Γ-point phonons with their ground state (30 atoms, 30 k-points): 15 min on 16 vCPUs (Intel Xeon).", "r²SCAN DFPT permittivity and Born charges with their ground state (30 atoms, 30 k-points, further k-points of its own for the field's response): 69 s on 16 vCPUs (Intel Xeon).", "Together these used 4.3 vCPU-hours."]}}